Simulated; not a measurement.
{"formula": "Ba2CaAl2P4", "space_group": "C2/m", "property": "doping limits", "method": {"name": "r²SCAN+rVV10 supercells of the charged native defects, at one k-point, corrected for their size, and set against HSE06's band edges", "program": "VASP 6.6.1, with our DFT code for the band edges and the permittivity, and pydefect 0.10.1 for the correction", "known_error": "Where two crystals' limits differed by 0.75 eV or more, the one with the lower value had reached the higher measured carrier density in 26 of 26 p-type pairs, mostly against three oxides, and 36 of 47 n-type ones, and in wide gaps the limits can be too hopeful by 0.7 eV or more."}, "notes": ["A limit is the Fermi level at which the first of these native defects costs nothing, and says nothing of whether a dopant dissolves or is shallow."], "caution": "The crystal's structure or ground state is in some doubt; see the notes after the results.", "values": {"host_band_gap_eV": 1.01, "p_type_limit_above_valence_band_eV": -0.61, "n_type_limit_below_conduction_band_eV": -0.81, "growth_for_these_limits": "the best for each doping", "are_only_lower_bounds": true}, "structure": {"cell": {"a": 15.568, "b": 4.015, "c": 7.581, "beta": 109.69}, "sites": [["Ba", "4i", 0.1233, 0, 0.5421], ["Ca", "2a", 0, 0, 0], ["Al", "4i", 0.329, 0, 0.0229], ["P", "4i", 0.2109, 0, 0.1747], ["P", "4i", 0.4723, 0, 0.2469]], "relaxed_in": "r²SCAN+rVV10", "starting_structure": "a calculated one from the Alexandria database"}, "ground_state": {"method": "r²SCAN+rVV10", "program": "our DFT code", "energy_above_hull_meV_per_atom": 6, "magnetic_order": "none"}, "notes_on_the_results": {"notes": ["The limits are from vacancies of Ba, Ca, Al and P; interstitial Ba, Ca, Al and P; the antisites P on Ba, P on Ca, P on Al, Ba on P, Ca on P, Al on Ba, Al on Ca, Ca on Al and Al on P. Net charges are in brackets, with any spin. With its electrons paired, each is taken at its usual charges, or, if it has none, at growing charges of both signs, up to one that is too great for it, and beyond 4 only as far as its ions' full charges lead. Unpaired electrons are tried where one of those states has a level for them. A listed state needn't be the defect's stable one anywhere in the gap, and at a high charge may include carriers that the host traps beside it. The supercell has 54 atoms, and its images lie 10.7 Å apart. There, at one mean-value k-point, away from Γ, VASP relaxed 131 defect structures with PBEsol, and then, with r²SCAN+rVV10, each defect's best at each charge that it held. A relaxation stops, often at its first step in the second functional, once it is predicted to gain under 4 meV more in the first or 8 meV in the second, and that gain is counted. One that runs out of steps may have up to 50 meV left. The size correction (after Kumagai and Oba) uses a static permittivity of 14.5 to 17.1 by axis.", "Aligned by the mean electrostatic potential, HSE06's valence-band top lies 0.27 eV below r²SCAN+rVV10's, and its conduction-band bottom 0.11 eV above r²SCAN+rVV10's, whose gap is 0.64 eV with the supercell's settings. The chemical potentials are bounded by the crystal's competing phases, calculated in our DFT code with r²SCAN+rVV10 at 0 K. Any lower form of its own formula is ignored. These energies put the crystal 6 meV per atom above its competing phases of other formulas, which is within the functional's error, so it is taken as level with them, which narrows the chemical potentials' range or fixes them.", "p-type limit: −0.61 eV, counted from the valence-band top into the gap, and so inside the band. Only with the Fermi level there would interstitial Al (3+) and P on Al (2+) cost nothing. This is with chemical potentials, counted from the elements at 0 K, of −2.00 eV for Ba, −2.01 eV for Ca, −1.18 eV for Al and −0.59 eV for P, in equilibrium with solid Ba₃Al₂P₄ from the Materials Project, solid Ca₃Al₂P₄ from the Materials Project and solid Ca₃AlP₃ (structure by analogy). The limit depends on how stable solid Ca₃AlP₃ really is, for which only a predicted structure was used.", "In that growth, with the Fermi level at the valence-band top, the formation energies, in the order in which the donors would pin it, are 1.82 eV for interstitial Al (3+), 1.21 eV for P on Al (2+), 2.02 eV for P on Ca (3+), 2.30 eV for interstitial P (3+), 0.87 eV for the P vacancy (+), 0.88 eV for Al on Ca (+), 4.67 eV for Ba on P (5+), 3.82 eV for Ba on P (4+, spin 1/2), 2.05 eV for interstitial Ca (2+), 2.19 eV for interstitial Al (2+, spin 1/2), 3.32 eV for Ca on P (3+), 2.26 eV for interstitial P (2+, spin 1/2), 3.42 eV for Ba on P (3+), 1.54 eV for interstitial P (+), 3.13 eV for interstitial Ba (2+), 1.57 eV for P on Al (+, spin 1/2), 1.93 eV for Al on Ba (+), 4.04 eV for Ca on P (2+, spin 1/2), 4.24 eV for Ba on P (2+, spin 1/2), 2.42 eV for P on Ca (+), 2.53 eV for P on Ba (+), 3.40 eV for interstitial Ca (+, spin 1/2), 4.19 eV for interstitial Ba (+, spin 1/2), 5.07 eV for Ca on P (+) and 5.46 eV for Ba on P (+). Where a defect costs more at a greater charge, by these energies it never takes that charge with the Fermi level in the gap. Interstitial Al (3+) has 4 P at 2.27 to 2.48 Å and 1 Al at 2.43 Å.", "n-type limit: −0.81 eV, counted from the conduction-band bottom into the gap, and so inside the band. Only with the Fermi level there would the Ba vacancy (2−) and the Al vacancy (3−) cost nothing. This is with chemical potentials, counted from the elements at 0 K, of −1.34 eV for Ba, −1.35 eV for Ca, 0.00 eV for Al and −1.68 eV for P, in equilibrium with elemental Al, solid Ba₃Al₂P₄ from the Materials Project and solid Ca₃Al₂P₄ from the Materials Project.", "In that growth, with the Fermi level at the conduction-band bottom, the formation energies, in the order in which the acceptors would pin it, are 1.62 eV for the Ba vacancy (2−), 2.43 eV for the Al vacancy (3−), 1.89 eV for Al on P (2−), 2.29 eV for the Al vacancy (2−, spin 1/2), 1.24 eV for Ca on Al (−), 2.77 eV for the Ca vacancy (2−), 4.18 eV for the P vacancy (3−), 2.87 eV for the P vacancy (2−, spin 1/2), 4.40 eV for P on Ba (3−), 1.61 eV for Al on P (−, spin 1/2), 2.15 eV for the P vacancy (−), 4.45 eV for P on Ba (2−, spin 1/2), 2.79 eV for interstitial P (−), 6.37 eV for Ba on P (2−, spin 1/2), 3.25 eV for P on Ba (−), 4.52 eV for P on Ca (−), 5.10 eV for Ca on P (−) and 5.47 eV for Ba on P (−). Where a defect costs more at a greater charge, by these energies it never takes that charge with the Fermi level in the gap. Around the Ba vacancy (2−), its 7 nearest P (at first 3.23 to 3.49 Å away) move about 0.05 Å outwards, its nearest Ba (at first 3.67 Å away) moves about 0.4 Å inwards, its 2 nearest Al (at first 3.72 Å away) move about 0.05 Å inwards, and its nearest Ca (at first 3.91 Å away) moves about 0.15 Å inwards.", "The P vacancy (3+), the P vacancy (2+), P on Ba (3+), P on Ba (2+), P on Ca (2+), Ca on P (5+) and Ca on P (4+) are left out, since each doesn't hold that charge here, and takes electrons from the valence band or from distant atoms. Interstitial P (3−), interstitial P (2−), P on Ba (5−), P on Ba (4−), P on Ca (3−), P on Ca (2−), Ba on P (3−), Ca on P (3−) and Ca on P (2−) are left out, since each doesn't hold that charge here, and gives electrons to the conduction band or to distant atoms. Whether a defect holds a charge was tested only in PBEsol or r²SCAN, so a state that is left out might be held with the Fermi level between r²SCAN's band edge and HSE06's. Both limits lie beyond r²SCAN's own band edges, so such a state could pin the Fermi level sooner. A hole or an electron in a wide orbital that is made of a band's own states is taken to move with that band's edge from r²SCAN to HSE06. The formation energies above include that change, which is 0.11 eV for interstitial Ca (+, spin 1/2), 0.54 eV for P on Ba (+), 0.21 eV for the P vacancy (3−), 0.11 eV for Ba on P (2−, spin 1/2) and 0.21 eV for Ca on P (−). Far inside a band, a charge state that wasn't calculated can form first. So may one that the defect doesn't hold at the band's edge. Such a limit can therefore be too hopeful, by up to about 1 eV.", "A separate study of the P vacancy found a state at a charge of +2 that isn't counted here. In the same growth it would put the p-type limit at −0.42 eV, so the one that is given may be too hopeful.", "The remaining notes are on the crystal's structure and ground state.", "At its size, the gap in r²SCAN+rVV10 is typically 20 to 40% too narrow, by our tests, and can be under half the real one."]}, "run_times": {"this_property": ["Our DFT code, r²SCAN single point, 2 runs (9 atoms): 9 s (48 k-points) and 17 s (200 k-points) on 4 vCPUs (AMD EPYC).", "Our DFT code, r²SCAN single point with band energies (9 atoms, 108 k-points, bands at 179 k-points): 9 s on 16 vCPUs (AMD EPYC).", "Our DFT code, r²SCAN single point with band energies, 2 runs (9 atoms, 108 k-points): 12 s (bands at 37 k-points) and 20 s (bands at 32 k-points) on 4 vCPUs (AMD EPYC).", "Our DFT code, HSE06 single point with band energies (9 atoms, 80 k-points, bands at 3 k-points): 2.0 min on 16 vCPUs (AMD EPYC).", "Our DFT code, r²SCAN single point with band energies (9 atoms, 96 k-points, bands at 4 k-points): 12 s on 4 vCPUs (AMD EPYC).", "Our DFT code, r²SCAN DFPT Γ-point phonons, permittivity and Born charges with their ground state (9 atoms, 200 k-points, 945-point k-mesh for the density and further k-points of its own for the field's response): 1.7 min on 16 vCPUs (AMD EPYC).", "pydefect, finite-size charge corrections, 176 runs: 2 to 3 s each on 4 vCPUs, summing to 6.2 min.", "Its runs, timed or not, include those on the perfect crystal, and any on an element, but not those behind its hull of competing phases."]}}